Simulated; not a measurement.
{"formula": "Sr2In2O5", "space_group": "Ima2", "property": "point defect", "of": {"defect": "interstitial Sr"}, "method": {"name": "r²SCAN supercell at one k-point, searched from several starting structures in PBEsol, relaxed in VASP, given its energies by single points in our DFT code, corrected for its size, and set against HSE06's band edges", "program": "VASP 6.6.1 for the supercells' structures, with our DFT code for their energies, our DFT code for the band edges and the permittivity, and pydefect 0.10.1 for the correction", "known_error": "This sort of defect wasn't checked systematically, but donors' levels deeper than 0.1 eV were 0.4 eV from measured ones on average, and anion vacancies' 0.6 eV; formation energies were 0.5 eV off for Schottky and Frenkel pairs, nearly all in halides, and a like calculation of neutral oxygen vacancies was 0.8 eV off. All those tests but the oxygen vacancies' had VASP's energies for the supercells, and not our DFT code's. The cells weren't relaxed again in our DFT code, which would usually change the energies only slightly."}, "notes": ["Charges from +2 to 0 were calculated, in a supercell of 90 atoms whose images lie 12.2 Å apart. There, at one mean-value k-point, away from Γ, VASP relaxed seven defect structures with PBEsol, and then, with r²SCAN, the best at each charge that the defect held. A relaxation stops, often at its first step in the second functional, once it is predicted to gain under 4 meV more in the first or 8 meV in the second, and that gain is counted. One that runs out of steps may have up to 50 meV left. The size correction (after Kumagai and Oba) uses a static permittivity of 11.4 to 15.8 by axis.", "Only its likeliest places were calculated, so a lower one may have been missed. Only the nearest neighbours are listed, so longer bonds may be left out.", "The remaining notes are on the crystal's structure and ground state.", "The gap of an oxide of Zn, Cd, In or tetravalent Sn in r²SCAN is often half the real one."], "caution": "Some of these results are doubtful; see the notes after them.", "values": {"host_band_gap_eV": 2.3, "stable_charges": [2, 1], "further_charges_may_be_stable": true, "transition_levels": [{"charges": "+2/+1", "above_valence_band_eV": null, "below_conduction_band_eV": null}], "formation_energy_with_fermi_level_at_valence_band_top_eV": {"+2": -1.35, "+1": null}, "formation_energy_with_fermi_level_in_mid_gap_eV": 0.95, "growth_for_these_energies": {"favours_the_defect": "most", "chemical_potentials_from_elements_at_0_K_eV": {"Sr": -2.7}, "in_equilibrium_with": ["the phases into which the crystal would decompose, in its place", "elemental In", "solid SrO from the Materials Project"]}, "opposite_growth": {"chemical_potentials_from_elements_at_0_K_eV": {"Sr": -4.85}, "in_equilibrium_with": ["the phases into which the crystal would decompose, in its place", "O₂ gas at 1000 K and 1 bar", "solid SrIn₂O₄ from the Materials Project"], "adds_to_formation_energy_eV": 2.15}, "unpaired_electrons": {"+2": 0, "+1": 1}}, "structure": {"cell": {"a": 15.862, "b": 6.066, "c": 5.837}, "sites": [["Sr", "8c", 0.107, 0.025, 0], ["In", "4a", 0, 0, 0.4866], ["In", "4b", 0.25, 0.5634, 0.028], ["O", "4b", 0.25, 0.6178, 0.3858], ["O", "8c", 0.0161, 0.7442, 0.2403], ["O", "8c", 0.1385, 0.0782, 0.4436]], "relaxed_in": "r²SCAN", "starting_structure": "a measured one from the Crystallography Open Database"}, "ground_state": {"method": "r²SCAN", "program": "our DFT code", "energy_above_hull_meV_per_atom": 46, "magnetic_order": "none"}, "notes_on_the_results": {"notes": ["Aligned by the mean electrostatic potential, HSE06's valence-band top lies 0.61 eV below r²SCAN's, and its conduction-band bottom 0.22 eV above r²SCAN's, whose gap is 1.47 eV with the supercell's settings. Unless it is said below, a deep level stays put while those edges move, so its depth changes by that edge's shift.", "The formation energies and levels are from single points in our DFT code with r²SCAN, at the same k-point, on the structures that VASP relaxed: the perfect cell's and the defect's at a charge of +2, and also as the trapped electron distorts it. The elements' energies are our DFT code's too, as the chemical potentials are. The structures, the spins, the orbitals that decide which states count, the band masses and the relaxation that follows a capture are VASP's. So are r²SCAN's own gap and band edges above.", "It isn't known whether the defect can turn negative.", "At a charge of +2, it has 6 O at 2.40 to 2.78 Å, and one In atom has moved 1.3 Å away from it. At a charge of +1 the defect has the localised electron. 32% of its orbital is on one In, with 39% in all on four O nearby. The In's 4 bonds to O, of 2.03 to 2.21 Å, lengthen by between 0.07 and 0.25 Å. The In moves 0.25 Å relative to those neighbours.", "These energies put the crystal 46 meV per atom above its competing phases of other formulas, so it is taken as level with them, which narrows the chemical potentials' range or fixes them. From its element at 0 K, whatever else that would form, it costs 2.70 eV less.", "The following capture's numbers are only for information, and aren't settled, since the energy of one of its two charges isn't. At a charge of +1 the defect can capture a hole from the valence-band top, which frees 1.95 eV. The atoms then move, by 5.1 amu^½ Å in mass-weighted distance, and give 1.20 eV to phonons, so the emission peaks at 0.76 eV. Of that relaxation, 0.34 eV is the correction for the cell's size, mostly for the ions' polarisation beyond it. The motion and its forces are only those within the cell. By the forces that set off that motion, the phonons' mean energy is 45 meV, and so the Huang–Rhys factor is 26. That makes the band 0.55 eV wide at half its height in the cold, and 0.65 eV at 300 K. The two states' parabolas cross 0.12 eV up, which is the classical barrier to capture without light. Any error in HSE06's gap passes into these energies.", "At a charge of +1 the electron is loosely trapped. In our tests such ones came out up to 1.1 eV deeper than in HSE06, so that charge's energy and levels aren't settled. Whether a charge more negative than +1 is stable isn't known, since that turns on an energy that this method can't give.", "These numbers aren't settled, and are only for information. With the Fermi level at the valence-band top, the formation energy came out at 0.60 eV at a charge of +1 and 2.88 eV or less at 0. A bound isn't a run's energy, but that of the next charge with a weakly bound carrier added. A localised carrier's energy is from an orbital of the distorted cell without it, and moves with its band edge from r²SCAN to HSE06. Counted from the valence-band top, the runs put the level (+2/+1) at 1.95 eV.", "O₂ is taken as no richer than at 1000 K and 1 bar, and all else is at 0 K. With the Fermi level less than 0.68 eV above the valence-band top its energy is below zero, so it would form until it had pushed the Fermi level back."]}, "run_times": {"this_property": ["Our DFT code, r²SCAN single point, 4 runs: from 14 s (18 atoms, 32 k-points) to 45 s (91 atoms, 1 k-point, charged cell) on 4 vCPUs (Intel Xeon), summing to 2.2 min.", "Our DFT code, HSE06 single point (18 atoms, 64 k-points): 2.0 min on 16 vCPUs (AMD EPYC).", "Our DFT code, r²SCAN single point with band energies, 2 runs (18 atoms, 64 k-points): 25 s (bands at 4 k-points) and 28 s (bands at 15 k-points) on 4 vCPUs (Intel Xeon).", "Our DFT code, r²SCAN DFPT Γ-point phonons, permittivity and Born charges with their ground state (18 atoms, 120 k-points, further k-points of its own for the field's response): 1.8 min on 16 vCPUs (AMD EPYC).", "pydefect, finite-size charge corrections, 14 runs: 2 to 7 s each on 4 vCPUs, summing to 38 s.", "Its runs, timed or not, include those on the perfect crystal, and any on an element, but not those behind its hull of competing phases."]}}